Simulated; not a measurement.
{"formula": "Y6Se5", "space_group": "C2/m", "property": "relaxed structure and formation energy", "method": {"name": "r²SCAN+rVV10", "program": "dft"}, "notes": ["A learned potential took the relaxation's first steps, and DFT finished it. No distortion of lower symmetry was looked for, except any that an order of spins or orbitals brings, so the crystal may be unstable against one.", "The hull is built from a list of measured and predicted phases of these elements, in the same method. Most of those were relaxed by a learned potential and then loosely by DFT, which in a few left the potential's cell as it was.", "In our tests the cohesive energies of 22 transition metals missed by 0.4 eV per atom on average, and a compound carries its elements' errors in proportion.", "The states at the Fermi level are averaged over about 0.1 eV.", "A label such as Y1 counts that element's sites, in the structure's order.", "The formation energy is relative to hcp Y (ferromagnetic in r²SCAN+rVV10, unlike the real metal; the moments lower that metal by about 40 meV per Y atom) and trigonal Se.", "Our list of phases has no other structure of this formula, so none was compared."], "values": {"formation_energy_eV_per_atom": -1.845, "energy_above_hull_meV_per_atom": 10, "cohesive_energy_eV_per_atom": 5.44, "band_gap_eV": 0.0, "states_at_fermi_level_per_eV_per_atom": 0.5, "unenhanced_sommerfeld_coefficient_mJ_per_K2_per_mol_of_atoms": 1.19, "density_g_per_cm3": 5.61, "volume_Å3_per_atom": 24.98, "magnetic_order": "none", "dimensions_of_bonding": 3, "is_polar": false, "nearest_neighbours_Å": {"Y–Se": 2.84}, "neighbours": {"Y1": "5 Se (2 at 2.84 and 3 at 2.86 Å) [YSe₅ square pyramid]", "Y2": "5 Se (2 at 2.84 and 3 at 2.85 Å) [YSe₅ square pyramid]", "Se1": "6 Y (4 at 2.85 and 2 at 2.86 Å)", "Se2": "6 Y (4 at 2.85 and 2 at 2.86 Å)", "Se3": "6 Y at 2.84 Å"}, "shortest_distances_of_other_pairs_Å": {"Y–Y": 3.92}, "lowest_mixture_of_other_formulas": [{"formula": "YSe", "space_group": "Fm-3m", "share_of_atoms": 0.909, "formation_energy_eV_per_atom": -2.041, "structure_is_from": "the Materials Project"}, {"formula": "Y", "share_of_atoms": 0.091}], "energy_above_that_mixture_meV_per_atom": 10}, "structure": {"cell": {"a": 6.959, "b": 12.054, "c": 6.958, "beta": 109.66}, "sites": [["Y", "4i", 0.2543, 0, 0.7513], ["Y", "8j", 0.2447, 0.3355, 0.7441], ["Se", "2a", 0, 0, 0], ["Se", "4g", 0, 0.3286, 0], ["Se", "4h", 0, 0.1651, 0.5]], "relaxed_in": "r²SCAN+rVV10", "before_relaxation": {"source": "a calculated one from the Alexandria database", "space_group": "C2/m", "cell": {"a": 7.024, "b": 12.094, "c": 7.004, "beta": 109.6}, "sites": [["Y", "4i", 0.2543, 0, 0.7545], ["Y", "8j", 0.2449, 0.3347, 0.7451], ["Se", "2a", 0, 0, 0], ["Se", "4g", 0, 0.3285, 0], ["Se", "4h", 0, 0.1644, 0.5]]}}, "notes_on_the_results": {"notes": ["Through its 5 Se, each Y shares edges with 8 Y, and corners with 9 Y (Y–Se–Y 87 to 180°).", "No lower state came from starting with parallel or opposed spins. The first, coarse run had moments, which died in the relaxation."], "on_the_method": {"known_error": "On compounds with a large volume per atom in our tests, it missed measured formation enthalpies by 0.06 eV per atom and volumes by 1.7% on average. Its competing phases and elements may have used any of our builds. Put on one zero, their energies agreed within 0.13 meV per atom in nine of ten, but about one magnetic run in fifty ended in another state."}}, "run_times": {"relaxation_and_ground_state": ["The learned potential PET-MAD, first guess at the structure, which DFT may not use (11 atoms): 11 s on 4 vCPUs (AMD EPYC).", "r²SCAN+rVV10 single point, 2 runs (11 atoms): 15 s (5×5×5 k-mesh, light settings) and 29 s (36 k-points, spin-polarised) on 4 vCPUs (AMD EPYC).", "r²SCAN+rVV10 single point, 10 runs: from 7 s (11 atoms, 150 k-points, light settings) to 21 s (11 atoms, 5×5×5 k-mesh, spin-polarised, light settings) on 16 vCPUs (AMD EPYC), summing to 2.2 min.", "r²SCAN+rVV10 relaxation, 2 runs (11 atoms, 135 k-points, spin-polarised, 6 steps): 36 to 43 s each on 16 vCPUs (AMD EPYC).", "r²SCAN+rVV10 single point with band energies (11 atoms, 192 k-points, bands at 272 k-points): 22 s on 16 vCPUs (AMD EPYC).", "Together these used 67 vCPU-minutes."]}}